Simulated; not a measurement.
{"molecule": "Sn(NEtMe)", "what": "The cross section and rate for the ionisation of (ethylmethylamido)tin by electrons, with its polarisability, in the gas", "formula": "C3H8NSn", "ligands": {"NEtMe": "ethylmethylamido"}, "about": "Each species is calculated as one molecule in vacuum, in its lowest form found. Molecules are chosen to fill series, and some have never been made.", "series": ["The ions of M(NEtMe), in the gas", "The ions of SnX, in the gas", "The ions of SnClₙ(NEtMe), in the gas", "The ions of Sn(NEtMe)ₙ, in the gas"], "method": {"structure": "The lowest form found of the neutral, a doublet, from starts that the learned potential OrbMol-v2 proposed. It was relaxed in ωB97X-D3(BJ), in PySCF.", "cross_section": "The binary-encounter-Bethe (BEB) model of Kim and Rudd (Phys. Rev. A 50, 3954), a formula with no fitted constant, on the binding and kinetic energies of Hartree–Fock orbitals from PySCF 2.15.1. Those are in def2-TZVP. The level with the largest share (95%) of the orbital that ωB97X-D3(BJ)'s ion lacks is moved to ωB97M-V's vertical ionisation energy, as is any that lies above that, and the others keep Hartree–Fock's energies, which are often too deep. The rates depend strongly on those levels, so they're rougher than the peak. It's the total over all the ions that a collision gives, but leaves out excitation followed by autoionisation. Orbitals of like energies are listed together. Atoms beyond Ne have that basis uncontracted, and SBKJC core potentials, after Huo and Kim (Chem. Phys. Lett. 319, 576). Ionisation from those cores is left out.", "on_G₀W₀'s_levels": "The same sum, on ωB97X-D3(BJ)'s orbitals in that basis, with their binding energies from PySCF's G₀W₀ (density-fitted, by analytic continuation), and with no level moved. Each estimates a band of the photoelectron spectrum, without spin–orbit coupling, though beyond about 20 eV a real band often breaks up into satellites. Levels that DFT puts deeper than 40 eV only keep DFT's energies, and are marked so. A level's make-up is Löwdin's, in the free atoms' orbitals. Each spin has levels of its own, which only roughly stand for the ion's multiplets.", "dipole_and_polarisability": "ωB97M-V without its VV10 term, in PySCF, with all electrons in x2c-TZVPPall and diffuse functions. The polarisability is the electronic part alone, from the dipole in small static fields."}, "checks_against_measurements": ["On 13 measured peak cross sections of main-group molecules (etchants, CO2 and halides of Si, Ga, Ge and Sn), BEB on Hartree–Fock's levels is off by a mean of 1.54 Å² (20.6%), and it misses the limits that were set beforehand (20% in values, 50% in their differences, and 85% of those with the right sign). Its mean signed error is -9.8%, and its largest is 3.71 Å². Its differences between related molecules are 38% off, and 10 of the 11 that are clearly not zero have the right sign. On those 13, BEB on G₀W₀'s levels is off by 22.7%, and misses the limits too. On 7 more (alcohols, oxides of nitrogen and C2H2), which are too few to judge, the two are off by 12.5% and 20.6%, or 16.1% and 19.5% with a rough value for SiMe4.", "The rates, and the cross sections away from the peak, aren't checked.", "On 240 measured photoelectron bands up to 20 eV, of 50 small closed-shell molecules with no metal (matched in order), G₀W₀ is off by a mean of 0.24 eV (1.6%) and at most 1.0 eV, which passes the limit of 3% that was set beforehand. On 58 measured first bands of closed shells, many with heavy atoms, G₀W₀ is off by a mean of 0.15 eV (1.3%) and at most 0.5 eV, which passes the limit of 3% that was set beforehand. Radicals' aren't checked.", "On 16 measured polarisabilities (of hydrides, halides, three metallocenes and OsO4), ωB97M-V is off by a mean of 0.31 Å³ (3.6%), which passes the limit of 6% that was set beforehand, as do its trends. It had no case like this one, so this counts as unchecked."], "vertical_ionisation_energy_eV": {"ωB97M-V": 6.3, "PBE0-D3(BJ)": 6.31, "r²SCAN-D4": 6.35, "B2GP-PLYP-D3(BJ)": 6.21, "CCSD(T)": 6.28}, "Hartree–Fock_orbitals_[binding_eV,kinetic_eV,electrons]": [[6.7, 9.4, 1, "moved to the ionisation energy"], [9.1, 37.3, 1], [9.4, 39.4, 1], [9.8, 20.2, 1], [10.6, 26.6, 1], [13.0, 29.6, 2], [13.6, 30.6, 2], [14.0, 29.3, 2], [14.7, 28.1, 2], [15.4, 28.0, 2], [15.9, 29.8, 2], [16.9, 28.3, 2], [17.9, 25.1, 2], [21.6, 36.0, 2], [24.4, 36.9, 2], [27.2, 37.1, 2], [32.1, 45.5, 2], [305.7, 436.0, 6], [422.8, 602.0, 2]], "BEB_cross_section_Å²": {"8 eV": 0.662, "10 eV": 1.45, "12 eV": 2.5, "15 eV": 4.11, "20 eV": 7.31, "30 eV": 11.6, "50 eV": 14.7, "70 eV": 15.0, "100 eV": 14.2, "200 eV": 10.9, "500 eV": 6.23, "1000 eV": 3.74}, "its_peak": {"eV": 64, "Å²": 15.1}, "BEB_rate_coefficient_for_Maxwellian_electrons_m³_per_s": {"kT = 2 eV": {"value": 1.7e-15, "with_the_methods'_highest_and_lowest_ionisation_energies": [1.7e-15, 1.9e-15]}, "kT = 3 eV": {"value": 7.8e-15, "with_the_methods'_highest_and_lowest_ionisation_energies": [7.7e-15, 8.1e-15]}, "kT = 5 eV": {"value": 3.3e-14, "with_the_methods'_highest_and_lowest_ionisation_energies": [3.3e-14, 3.4e-14]}, "kT = 10 eV": {"value": 1.3e-13, "with_the_methods'_highest_and_lowest_ionisation_energies": [1.3e-13, 1.3e-13]}}, "on_G₀W₀'s_levels": {"G₀W₀_levels_[binding_eV,kinetic_eV,electrons,make-up]": [[6.4, 9.8, 1, "97% Sn 5p"], [8.5, 38.4, 2, "64% N 2p"], [9.7, 26.0, 1, "35% Sn 5s, 24% N 2p"], [10.1, 29.7, 1, "30% N 2p, 25% Sn 5s"], [12.4, 30.3, 2, "48% C 2p, 42% H 1s"], [13.0, 30.4, 3, "52% C 2p, 29% H 1s"], [13.2, 27.9, 1, "52% C 2p, 21% H 1s"], [13.9, 29.0, 2, "62% C 2p, 34% H 1s"], [14.4, 26.6, 2, "45% C 2p, 22% H 1s"], [14.7, 30.8, 2, "56% C 2p, 21% H 1s"], [15.6, 29.2, 2, "54% C 2p, 21% H 1s"], [16.4, 25.0, 2, "40% C 2p, 25% N 2p"], [19.3, 36.7, 2, "30% H 1s, 24% C 2p"], [21.6, 37.9, 2, "37% C 2s, 30% H 1s"], [23.9, 38.2, 2, "53% C 2s, 27% H 1s"], [27.2, 46.2, 2, "42% N 2s, 28% C 2s"], [279.8, 435.5, 6, "99% C 1s", "DFT's"], [391.9, 601.4, 2, "100% N 1s", "DFT's"]], "BEB_cross_section_Å²": {"8 eV": 0.567, "10 eV": 1.5, "12 eV": 2.61, "15 eV": 4.55, "20 eV": 8.22, "30 eV": 13.0, "50 eV": 16.2, "70 eV": 16.5, "100 eV": 15.6, "200 eV": 11.9, "500 eV": 6.75, "1000 eV": 4.04}, "its_peak": {"eV": 64, "Å²": 16.6}, "BEB_rate_coefficient_for_Maxwellian_electrons_m³_per_s": {"kT = 2 eV": 1.7e-15, "kT = 3 eV": 8.2e-15, "kT = 5 eV": 3.6e-14, "kT = 10 eV": 1.4e-13}, "agreement": "Its first level, at 6.44 eV, is 3% above ωB97M-V's vertical ionisation energy without its spin–orbit shift. Its peak is 10% above that on Hartree–Fock's levels, and its rate at kT = 3 eV is 5% above theirs."}, "in_ωB97M-V": {"dipole_moment_D": 0.84, "mean_polarisability_Å³": 15.0}, "atoms_in_ωB97X-D3(BJ)_Å": "Sn 0.000 0.000 0.000; C 3.335 -0.592 2.227; C 1.902 -1.115 2.115; N 1.411 -1.225 0.747; C 2.035 -2.286 -0.024; H 3.417 0.403 1.761; H 4.057 -1.260 1.731; H 3.635 -0.505 3.283; H 1.229 -0.439 2.668; H 1.831 -2.104 2.612; H 3.117 -2.120 -0.176; H 1.916 -3.267 0.476; H 1.568 -2.355 -1.018", "run_times": ["ωB97X-D3(BJ) relaxations of a neutral species, with its vibrations, and its single points in four functionals and with spin–orbit coupling, and its ions at that structure, its Hartree–Fock orbitals and its dipole in small fields, in PySCF (13 atoms): 552 s on 8 vCPUs (AMD EPYC).", "ωB97X-D3(BJ) single points of a neutral and its cation, with the neutral's Hartree–Fock orbitals and G0W0 levels, in PySCF (13 atoms): 118 s on 4 vCPUs (Intel Xeon)."]}